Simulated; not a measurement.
{"formula": "Sm3Si6N11", "space_group": "P4bm", "property": "Bader charges", "method": {"name": "r²SCAN, with Bader's analysis of the density", "program": "our DFT code", "known_error": "In our tests on ten compounds of lanthanides with 4f in the core, our DFT code's charge on the lanthanide was 0.03 to 0.08 e higher than VASP's, and no other element's differed by more."}, "notes": ["Sites are numbered by element in the order of the structure's list, and are given only where an element's atoms differ by 0.05 e or more.", "A Bader charge is not an oxidation state: in a salt it's usually smaller, and in an alloy it also counts how the atoms share the space.", "Our own script averages the atoms' charges, and gives any maximum of the density on a bond between two like atoms of a non-metal or metalloid to those atoms.", "The remaining notes are on the crystal's structure and ground state.", "Sm is calculated as trivalent, with its 4f electrons held in the core, so their moment and levels are left out. Its PAW file is pslibrary's, regenerated with an added f projector that was set by agreement with VASP.", "Sm's empty 4f level may really lie below the conduction band, and narrow the gap.", "The gap in r²SCAN is usually too narrow, unless a real 4f level lies inside it."], "values": {"mean_charges_e": {"Sm": 2.05, "Si": 3.19, "N": -2.3}, "charges_of_unlike_sites_e": {"N1": -2.33, "N2": -2.39, "N3": -2.28, "N4": -2.27}, "mean_basin_volumes_Å3": {"Sm": 16.2, "Si": 3.1, "N": 16.0}}, "structure": {"cell": {"a": 10.004, "c": 4.854}, "sites": [["Sm", "2a", 0, 0, 0], ["Sm", "4c", 0.1821, 0.6821, 0.0159], ["Si", "4c", 0.3819, 0.8819, 0.0605], ["Si", "8d", 0.0793, 0.2088, 0.5494], ["N", "2b", 0.5, 0, 0.0907], ["N", "4c", 0.3472, 0.8472, 0.7134], ["N", "8d", 0.0773, 0.2271, 0.1958], ["N", "8d", 0.0796, 0.8199, 0.6651]], "relaxed_in": "r²SCAN", "starting_structure": "a calculated one from the Materials Project"}, "ground_state": {"method": "r²SCAN", "program": "our DFT code", "energy_above_hull_meV_per_atom": 0, "magnetic_order_without_4f_moments": "none"}, "run_times": {"this_property": ["Our DFT code, r²SCAN single point with Bader charges (40 atoms, 80 k-points): 39 s on 16 vCPUs (AMD EPYC)."]}}